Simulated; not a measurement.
{"formula": "CaMnOSe", "space_group": "Cmc2_1", "property": "magnetocrystalline anisotropy and orbital moments", "method": {"name": "r²SCAN with spin–orbit coupling, in the projected form, by second variation, without the spins' canting", "program": "dft", "known_error": "On insulators with first-row d³ or high-spin d⁵ ions in our tests, it missed the measured anisotropy by up to 0.35 meV per magnetic atom. On eight of those in the DFT code, second variation missed by up to 0.13 meV, which was half of that crystal's measured value, and gave the wrong sign for one with a tiny anisotropy. r²SCAN has no unique form for spins that can tilt. On 60 random magnets with small cells, in the DFT code but with older PAW data and coarser k-meshes, the spin–orbit part in its multicollinear form, which we trust less, differed from the projected form's by a median of 21%, and had the other sign for 6."}, "notes": ["The anisotropy is for 0 K, and includes the dipolar energy. We haven't tested the orbital moments against measurements.", "The remaining notes are on the crystal's structure and ground state.", "r²SCAN can choose the wrong magnetic order, or give one to a crystal that really has none."], "caution": "The crystal's structure or ground state is in some doubt; see the notes after the results.", "structure": {"cell": {"a": 3.882, "b": 13.528, "c": 5.949}, "sites": [["Ca", "4a", 0, 0.1629, 0], ["Mn", "4a", 0, 0.4504, 0.1204], ["O", "4a", 0, 0.4262, 0.4495], ["Se", "4a", 0, 0.162, 0.4951]], "relaxed_in": "r²SCAN", "starting_structure": "a calculated one from the Open Quantum Materials Database"}, "values": {"anisotropy_constant_MJ_per_m3": 0.1, "anisotropy_energy_meV_per_magnetic_atom": 0.049, "easy_axis": "c", "hard_axis": "a", "direction_is_clear_of_the_known_error": false, "orbital_moments_μB": {"spins along c": {"Mn": 0.009}, "spins along b": {"Mn": 0.006}}}, "ground_state": {"method": "r²SCAN", "program": "dft", "energy_above_hull_meV_per_atom": 0, "magnetic_order": "antiferromagnetic"}, "notes_on_the_results": {"notes": ["In the calculated order, spins are opposed in all of the Mn–Mn pairs at 3.26 Å and in all at 3.88 Å. The real crystal's pattern can be another.", "Spin–orbit coupling is added to the collinear state by second variation. In r²SCAN the spin moments within atomic spheres are Mn ±3.74 μB. Without spin–orbit coupling, and on a rough k-mesh, the gap is about 2.5 eV.", "The easiest direction comes out as c. Spins along b cost 0.049 meV per magnetic atom more, and along a, the hardest, 0.101. The barrier between the first two is K = 0.100 MJ/m³, to within about 0.003 from the k-points and their smearing. K is less than semilocal functionals usually miss by in an insulator, so which direction is easier isn't settled. The order has less symmetry than the crystal, and this is for the domain whose spins are reversed by the shortest step along [1 −1 0] and kept by that along [110].", "In meV per magnetic atom, the energy along b less that along c is made of +0.089 from spin–orbit coupling in second variation and −0.040 from the dipolar fields between the atoms (without a sample's shape). Half the change in each element's spin–orbit energy is Ca +0.000, Mn +0.048, O −0.004, Se +0.045. That splits what two elements cause together equally between them, and would add up to the first part if second order were exact.", "Orbital moments are means over a site's atoms, projected on orthogonalised (Löwdin) atomic orbitals, in second variation, and positive where parallel to the atom's spin.", "The dipolar part is summed over the spin density of the run without spin–orbit coupling. It leaves out each atom's field on itself, taking an atom to be all the points that lie nearest to it. With touching spheres as the atoms, it would be −0.046 meV per magnetic atom, in place of −0.040.", "In its projected form, r²SCAN sees the spin density only along the direction that is being tested, so a tilt of the spins away from that direction has no exchange field. Symmetry lets the spins cant when they lie along some of these directions. The projected form leaves out the energy of that canting, which can exceed the whole anisotropy, and reverse its sign. Second variation in the multicollinear form, which includes canting but can also give an ion a false anisotropy, above all one of spin ½, would make the whole energy along b less that along c +0.048 meV per magnetic atom, in place of +0.049.", "The finest k-mesh has 288 points, with a smearing of 0.05 eV. The directions are compared by their free energies at that smearing. The PAW data and the cutoff, of 594 eV, are the defaults of the DFT code.", "The remaining notes are on the crystal's structure and ground state.", "Without a U, the gap in r²SCAN of a compound with moments on an open d shell can be several times too narrow."]}, "run_times": {"this_property": ["r²SCAN single point (16 atoms, 36 k-points, spin-polarised): 35 s on 4 vCPUs (Intel Xeon).", "NumPy and SciPy, dipolar sum over the spin density: 12 s on 4 vCPUs (Intel Xeon).", "r²SCAN single point with force-theorem magnetic anisotropy, continued from the converged state, 2 runs (16 atoms, 36 k-points, 288-point k-mesh for the non-self-consistent bands, spin-polarised): 14 to 17 min each on 4 vCPUs (Intel Xeon).", "Together these used 2.1 vCPU-hours."]}}